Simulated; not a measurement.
{"formula": "Mn2CuSnGe", "space_group": "Pmma", "property": "magnetocrystalline anisotropy and orbital moments", "method": {"name": "r²SCAN with spin–orbit coupling, in the projected form, by second variation, summed by tetrahedra, without the spins' canting", "program": "dft", "known_error": "On 20 ferromagnetic metals in our tests, given their measured structures and orders, it had the measured easy direction for 16 and the anisotropy constant within a factor of two for 10, but another order can reverse its sign. r²SCAN has no unique form for spins that can tilt. On 60 random magnets with small cells, in the DFT code but with smearing, older PAW data and coarser k-meshes, the spin–orbit part in its multicollinear form, which we trust less, differed from the projected form's by a median of 21%, and had the other sign for 6."}, "notes": ["The anisotropy is for 0 K, and includes the dipolar energy. We haven't tested the orbital moments against measurements.", "The remaining notes are on the crystal's structure and ground state.", "r²SCAN puts grey tin, the reference for Sn, about 0.1 eV per atom too far below white tin, the metal (against the real difference in Mehl et al., arXiv:2010.07168). So a metal's formation energy can be about 0.1 eV too high for each Sn atom, as our fit to measured intermetallics also finds, with a wide scatter. That changes its energy above the hull only where elemental Sn is a competing phase.", "r²SCAN can give a metal moments that are too large, or that the real one lacks, and can choose the wrong order.", "r²SCAN's large moments on Mn made several metals' volumes over 5% too large in our tests."], "structure": {"cell": {"a": 5.159, "b": 4.367, "c": 7.129}, "sites": [["Mn", "2a", 0, 0, 0], ["Mn", "2e", 0.25, 0, 0.3662], ["Cu", "2d", 0, 0.5, 0.5], ["Sn", "2f", 0.25, 0.5, 0.1374], ["Ge", "2e", 0.25, 0, 0.7013]], "relaxed_in": "r²SCAN", "starting_structure": "a calculated one, made by putting other elements into a structure from the Materials Project or the Crystallography Open Database and relaxing it with the learned potential PET-OMat"}, "values": {"anisotropy_constant_MJ_per_m3": 0.46, "anisotropy_energy_meV_per_magnetic_atom": 0.11, "easy_axis": "b", "hard_axis": "c", "direction_is_clear_of_the_k_point_error": true, "orbital_moments_μB": {"spins along b": {"Mn1": 0.017, "Mn2": 0.016, "Ge": -0.001}, "spins along a": {"Mn1": 0.015, "Mn2": 0.016, "Ge": 0.003}}}, "ground_state": {"method": "r²SCAN", "program": "dft", "energy_above_hull_meV_per_atom": 75, "magnetic_order": "antiferromagnetic"}, "notes_on_the_results": {"notes": ["In the calculated order, spins are parallel out to 2.91 Å, and opposed in all of the Mn2–Mn2 pairs at 3.21 Å and in none of the Mn1–Mn1 pairs at 4.37 Å. An element's sites are numbered as they come in the structure. The real crystal's pattern can be another.", "Spin–orbit coupling is added to the collinear state by second variation. In r²SCAN the spin moments within atomic spheres are Mn1 ±3.05, Mn2 ±3.27, Sn ±0.12, Ge ±0.07 μB.", "The easiest direction is b. Spins along a cost 0.115 meV per magnetic atom more, and along c, the hardest, 0.192. The barrier between the first two is K = 0.46 MJ/m³, to within about 0.02 from the k-points and how they are summed.", "In meV per magnetic atom, the energy along a less that along b is made of +0.145 from spin–orbit coupling in second variation with smearing, +0.000 from removing the smearing and −0.031 from the dipolar fields between the atoms (without a sample's shape). Half the change in each element's spin–orbit energy is Mn +0.097, Cu −0.016, Sn +0.037, Ge +0.022. That splits what two elements cause together equally between them, and would add up to the first part if second order were exact.", "Orbital moments are means over a site's atoms, projected on orthogonalised (Löwdin) atomic orbitals, in second variation, and positive where parallel to the atom's spin.", "The dipolar part is summed over the spin density of the run without spin–orbit coupling. It leaves out each atom's field on itself, taking an atom to be all the points that lie nearest to it. With touching spheres as the atoms, it would be −0.027 meV per magnetic atom, in place of −0.031.", "In its projected form, r²SCAN sees the spin density only along the direction that is being tested, so a tilt of the spins away from that direction has no exchange field. Symmetry lets the spins cant when they lie along some of these directions. The projected form leaves out the energy of that canting, which can exceed the whole anisotropy, and reverse its sign.", "The finest k-mesh has 960 points. The directions' energies are summed on it by tetrahedra, which have no smearing but converge more slowly with the k-mesh. The density, the spin and orbital moments and the elements' shares have a Gaussian smearing of 0.1 eV. The PAW data and the cutoff, of 528 eV, are the defaults of the DFT code."]}, "run_times": {"this_property": ["r²SCAN single point (20 atoms, 120 k-points, spin-polarised): 40 s on 8 vCPUs (Intel Xeon).", "NumPy and SciPy, dipolar sum over the spin density: 11 s on 8 vCPUs (Intel Xeon).", "r²SCAN single point with force-theorem magnetic anisotropy, continued from the converged state (20 atoms, 120 k-points, 960-point k-mesh for the non-self-consistent bands, spin-polarised): 8.2 min on 8 vCPUs (Intel Xeon).", "Together these used 73 vCPU-minutes."]}}